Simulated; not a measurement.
{"formula": "CdAlSbTe", "space_group": "R3m", "property": "Raman spectrum", "method": {"name": "harmonic modes at Γ, from force constants by displacements in r²SCAN+rVV10, and Born charges and Raman tensors by perturbation theory in r²SCAN, with Placzek's formula for a powder's areas at 532 nm and 300 K, off resonance", "program": "The DFT code, with our own scripts for the modes, their symmetries and their areas", "known_error": "In our tests on 40 insulators, half of 110 measured Raman lines were met within 1.4%, and nine in ten within 7%; the line of largest area was the one that is measured strongest in 8 of 10 crystals (whose spectra we took from memory), and no efficiency was set against a measured one."}, "notes": ["Strongest means of largest area. Widths aren't calculated, and a narrow line may stand taller.", "Only a few kinds of bond are examined in naming a mode's motion, so it may also stretch others.", "The values leave out spin–orbit coupling.", "The remaining notes are on the crystal's structure and ground state.", "The gap in r²SCAN+rVV10 is typically 20 to 30% too narrow, by our tests.", "With spin–orbit coupling a gap in r²SCAN+rVV10 is usually too narrow, so it needn't be nearer the real one than the gap without."], "caution": "Some of these results are doubtful; see the notes after them.", "structure": {"cell": {"a": 4.44, "c": 22.177}, "sites": [["Cd", "3a", 0, 0, 0], ["Al", "3a", 0, 0, 0.4946], ["Sb", "3a", 0, 0, 0.1249], ["Te", "3a", 0, 0, 0.614]], "relaxed_in": "r²SCAN+rVV10", "starting_structure": "a calculated one from the Materials Project"}, "values": {"lines_allowed_by_symmetry": 6, "strongest_line_cm-1": 305, "strongest_line_percent_of_area": 48, "strongest_line_efficiency_1e-9_per_cm_per_sr": 770, "total_efficiency_1e-9_per_cm_per_sr": 1600, "lines": [{"frequency_cm-1": 37, "symmetry": "E", "area_percent_of_strongest": null, "kinetic_energy_and_motion": "Sb 51%, Cd 23%, Te 16%"}, {"frequency_cm-1": 132, "symmetry": "A1", "area_percent_of_strongest": 15, "kinetic_energy_and_motion": "Te 59%, Cd 27%"}, {"frequency_cm-1": 141, "symmetry": "E", "area_percent_of_strongest": 30, "kinetic_energy_and_motion": "Te 51%, Cd 48%"}, {"frequency_cm-1": 166, "symmetry": "A1", "area_percent_of_strongest": 40, "kinetic_energy_and_motion": "Sb 54%, Cd 44%"}, {"frequency_cm-1": 305, "symmetry": "E", "area_percent_of_strongest": 100, "kinetic_energy_and_motion": "Al 82%, Sb 18%; stretches Al–Sb"}, {"frequency_cm-1": 305, "symmetry": "A1", "area_percent_of_strongest": 23, "kinetic_energy_and_motion": "Al 91%; stretches Al–Te"}], "optical_modes_by_where_symmetry_allows_them": {"Raman and infrared": "3A1 + 3E"}, "mean_electronic_permittivity": 8.96}, "ground_state": {"method": "r²SCAN+rVV10", "program": "dft", "energy_above_hull_meV_per_atom": 15, "magnetic_order": "none"}, "notes_on_the_results": {"notes": ["Its lines under 50 cm⁻¹ aren't counted among the strongest, in the shares or in the efficiencies. They lie close to the laser's own line, and their areas go nearly as the inverse square of an unsure frequency. As calculated, and in percent of the strongest line above 50 cm⁻¹, the area is 60 at 37 cm⁻¹.", "A spectrum might not resolve the strongest and the line at 305.2 cm⁻¹. As one line, they would have an efficiency of 950 × 10⁻⁹ per cm and steradian, but only vibrations that symmetry makes equal count as one line here.", "With a least direct gap of only 1.50 eV in r²SCAN+rVV10, the Raman strengths are rough, and in our test a gap of 1.2 eV gave ZnO the wrong strongest line. They grow fast as a gap narrows, so any error in the gap shows in them, and a laser of 2.33 eV that is near the real gap, or above it, gives other strengths, by resonance.", "Polar modes are given at their transverse frequencies, with only the Raman area that is scattered within about 15 cm⁻¹ of those. Their longitudinal and oblique waves scatter at other frequencies, up to 321 cm⁻¹, and are left out of the lines, the total and the shares.", "A separate calculation of its harmonic spectrum, by frozen waves, found no imaginary mode at its own wavevectors."]}, "run_times": {"this_property": ["r²SCAN+rVV10 finite-difference Γ-point phonons with their ground state (4 atoms, 196 k-points): 40 s on 4 vCPUs (Intel Xeon 6975P-C).", "r²SCAN DFPT permittivity and Born charges with their ground state (4 atoms, 196 k-points, 784-point k-mesh for the density and further k-points of its own for the field's response): 1.9 min on 4 vCPUs (Intel Xeon 6975P-C).", "r²SCAN DFPT Raman tensors and χ⁽²⁾ with their ground state (4 atoms, 5×5×5 k-mesh, 12×12×12 k-mesh for the density and further k-points of its own for the field's response): 5.7 min on 16 vCPUs (AMD EPYC).", "Together these used 1.7 vCPU-hours."]}}